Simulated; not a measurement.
{"formula": "Y4RhSe2S", "space_group": "P2/m", "property": "relaxed structure and formation energy", "method": {"name": "r²SCAN", "program": "dft", "known_error": "On compounds other than oxides and halides in our tests, it missed measured formation enthalpies by 0.06 eV per atom and volumes by 1.6% on average. Its competing phases and elements may have used any of our builds. Put on one zero, their energies agreed within 0.13 meV per atom in nine of ten, but about one magnetic run in fifty ended in another state."}, "notes": ["A learned potential took the relaxation's first steps, and DFT finished it. No distortion of lower symmetry was looked for, except any that an order of spins or orbitals brings, so the crystal may be unstable against one.", "The hull is built from a list of measured and predicted phases of these elements, in the same method. Most of those were relaxed by a learned potential and then loosely by DFT, which in a few left the potential's cell as it was.", "In our tests the cohesive energies of 22 transition metals missed by 0.4 eV per atom on average, and a compound carries its elements' errors in proportion.", "The states at the Fermi level are averaged over about 0.1 eV.", "A label such as Y1 counts that element's sites, in the structure's order.", "The formation energy is relative to hcp Y (ferromagnetic in r²SCAN, unlike the real metal; the moments lower that metal by about 40 meV per Y atom), fcc Rh, trigonal Se and orthorhombic S₈.", "Our list of phases has no other structure of this formula, so none was compared."], "values": {"formation_energy_eV_per_atom": -1.78, "energy_above_hull_meV_per_atom": 30, "cohesive_energy_eV_per_atom": 5.52, "band_gap_eV": 0.0, "states_at_fermi_level_per_eV_per_atom": 0.62, "unenhanced_sommerfeld_coefficient_mJ_per_K2_per_mol_of_atoms": 1.47, "density_g_per_cm3": 5.72, "volume_Å3_per_atom": 23.53, "magnetic_order": "none", "dimensions_of_bonding": 3, "is_polar": false, "nearest_neighbours_Å": {"Y–Rh": 2.73, "Y–S": 2.8, "Y–Se": 2.92}, "neighbours": {"Y1": "1 Rh at 2.79 Å, 2 S at 2.80 Å and 3 Se (2 at 2.92 and 1 at 2.98 Å)", "Y2": "2 Rh at 2.73 Å, 1 S at 2.84 Å and 3 Se (1 at 2.94 and 2 at 2.99 Å)", "Rh": "6 Y (4 at 2.73 and 2 at 2.79 Å) [octahedron, angles 87 to 93°]", "Se1": "6 Y (4 at 2.92 and 2 at 2.94 Å)", "Se2": "6 Y (2 at 2.98 and 4 at 2.99 Å)", "S": "6 Y (4 at 2.80 and 2 at 2.84 Å)"}, "shortest_distances_of_other_pairs_Å": {"Y–Y": 3.75, "Rh–Rh": 3.97}, "lowest_mixture_of_other_formulas": [{"formula": "Y6RhSe5", "space_group": "C2/m", "share_of_atoms": 0.6, "formation_energy_eV_per_atom": -1.855, "structure_is_from": "Alexandria"}, {"formula": "YS", "space_group": "Fm-3m", "share_of_atoms": 0.25, "formation_energy_eV_per_atom": -2.264, "structure_is_from": "the Materials Project"}, {"formula": "YRh", "space_group": "Pm-3m", "share_of_atoms": 0.15, "formation_energy_eV_per_atom": -0.874, "structure_is_from": "the Materials Project"}], "energy_above_that_mixture_meV_per_atom": 30}, "structure": {"cell": {"a": 7.062, "b": 3.974, "c": 7.103, "beta": 109.2}, "sites": [["Y", "2m", 0.2517, 0, 0.7677], ["Y", "2n", 0.2324, 0.5, 0.2239], ["Rh", "1a", 0, 0, 0], ["Se", "1f", 0, 0.5, 0.5], ["Se", "1g", 0.5, 0, 0.5], ["S", "1e", 0.5, 0.5, 0]], "relaxed_in": "r²SCAN", "before_relaxation": {"source": "a calculated one from the Alexandria database", "space_group": "P2/m", "cell": {"a": 7.075, "b": 3.986, "c": 7.109, "beta": 108.84}, "sites": [["Y", "2m", 0.2531, 0, 0.7676], ["Y", "2n", 0.2364, 0.5, 0.2273], ["Rh", "1a", 0, 0, 0], ["Se", "1f", 0, 0.5, 0.5], ["Se", "1g", 0.5, 0, 0.5], ["S", "1e", 0.5, 0.5, 0]]}}, "notes_on_the_results": {"notes": ["Through its 3 Se and 2 S, Y1 shares edges with 8 Y, and corners with 9 Y (Y–S/Se–Y 85 to 180°). Through its 3 Se and 1 S, Y2 shares edges with 5 Y, and corners with 10 Y (Y–S/Se–Y 83 to 180°). That count leaves out Rh.", "No lower state came from starting with parallel or opposed spins."]}, "run_times": {"relaxation_and_ground_state": ["The learned potential PET-MAD, first guess at the structure, which DFT may not use (8 atoms): 11 s on 4 vCPUs (AMD EPYC).", "r²SCAN single point, 9 runs (8 atoms): from 11 s (168 k-points, light settings) to 58 s (168 k-points, spin-polarised, light settings) on 4 vCPUs (AMD EPYC), summing to 3.7 min.", "r²SCAN single point, 3 runs: from 12 s (8 atoms, 480 k-points) to 25 s (16 atoms, 84 k-points, spin-polarised, light settings) on 16 vCPUs (AMD EPYC), summing to 54 s.", "r²SCAN relaxation (8 atoms, 224 k-points, 6 steps): 13 s on 16 vCPUs (AMD EPYC).", "r²SCAN single point with band energies (8 atoms, 240 k-points, bands at 324 k-points): 12 s on 16 vCPUs (AMD EPYC).", "Together these used 37 vCPU-minutes."]}}